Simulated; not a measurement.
{"formula": "ErW(CN)8·4H2O", "space_group": "P4/nmm", "property": "effective masses", "method": {"name": "r²SCAN+rVV10 without spin–orbit coupling or phonons, as the bare bands' conductivity masses, averaged over each edge's carriers at 300 K", "program": "Our DFT code and BoltzTraP2 26.3.1", "known_error": "We have no test on magnets or on bands as narrow as its electrons' and holes', whose masses depend strongly on the functional, and whose real carriers often hop as small polarons."}, "notes": ["A carrier's mass is the harmonic mean over directions.", "The distance to the next band is the least at one k-point, among the states within 0.1 eV of the edge.", "Spin–orbit coupling on its heavy atoms can change the masses markedly.", "Real 4f levels, which are left out, can lie within the gap, and then take the place of a band edge.", "The moments are held in their order, which a real crystal may have lost at 300 K. Another order, even of nearly the same energy, can halve or double a heavy mass.", "The remaining notes are on the crystal's structure and ground state.", "Er is calculated as trivalent, with its 4f electrons held in the core, so their moment and levels are left out. Its PAW file is pslibrary's, regenerated with an added f projector that was set by agreement with VASP.", "Without a U, the gap in r²SCAN+rVV10 of a compound with moments on an open d shell can be several times too narrow.", "r²SCAN+rVV10 can choose the wrong magnetic order, or give one to a crystal that really has none."], "caution": "Some of these results are doubtful; see the notes after them.", "structure": {"origin_choice": 2, "cell": {"a": 10.393, "c": 7.669}, "sites": [["Er", "2c", 0.25, 0.25, 0.2923], ["W", "2a", 0.75, 0.25, 0], ["C", "8i", 0.25, 0.5529, 0.0807], ["C", "8i", 0.25, 0.6293, 0.772], ["O", "8j", 0.1146, 0.1146, 0.4503], ["N", "8i", 0.25, 0.0522, 0.1301], ["N", "8i", 0.25, 0.5658, 0.6481], ["H", "16k", 0.0433, 0.1501, 0.5181]], "relaxed_in": "r²SCAN+rVV10", "starting_structure": "a measured one from the Crystallography Open Database"}, "values": {"electron_mass_mₑ": 47, "electron_masses_by_direction_mₑ": {"in the ab plane": 46, "along c": 49}, "electron_density_of_states_mass_mₑ": 15, "effective_density_of_conduction_states_at_300_K_per_cm3": 1.4e+21, "distance_to_the_next_conduction_band_of_its_spin_eV": 0.0, "hole_mass_mₑ": 18, "hole_masses_by_direction_mₑ": {"in the ab plane": 17, "along c": 22}, "hole_density_of_states_mass_mₑ": 14, "effective_density_of_valence_states_at_300_K_per_cm3": 1.3e+21, "distance_to_the_next_valence_band_of_its_spin_eV": 0.0}, "ground_state": {"method": "r²SCAN+rVV10", "program": "our DFT code", "energy_above_hull_meV_per_atom": 390, "magnetic_order_without_4f_moments": "antiferromagnetic"}, "notes_on_the_results": {"notes": ["The gap of these bands, 1.17 eV, is well under HSE06's, 2.01, so their edges may be other states than the real ones, or have other shapes.", "The magnetic cell is twice as large as the crystal's primitive cell. That folds the bands, so the next band can be the same one, brought from another wavevector.", "The remaining notes are on the crystal's structure and ground state.", "The ground state leaves out spin–orbit coupling, which is strong on W, and can change or remove the moments, and with them the order and any gap."]}, "run_times": {"this_property": ["Our DFT code, r²SCAN+rVV10 single point with band energies, 8 runs (120 atoms, 36 k-points, spin-polarised): from 92 s (bands at 2 k-points) to 9.4 min (bands at 160 k-points) on 16 vCPUs (AMD EPYC), summing to 45 min.", "BoltzTraP2, band interpolation and Boltzmann transport (120 atoms, 8 bands, 66 irreducible k-points): 3 s on 4 vCPUs (AMD EPYC).", "Together these used 12 vCPU-hours."]}}